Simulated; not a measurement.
{"formula": "CaRhF5", "space_group": "C2/c", "property": "Seebeck coefficient against doping and temperature", "of": {"carriers": "holes"}, "method": {"name": "Boltzmann equation at a constant relaxation time, on r²SCAN's bands with spin–orbit coupling", "program": "The DFT code and BoltzTraP2 26.3.1", "known_error": "In our only tests with gaps over 1 eV in r²SCAN, on three oxides and TiCoSb, whose gaps reach 2.2 eV, it fell short of all 14 measured coefficients, typically by a third."}, "notes": ["BoltzTraP2 interpolated the bands from 339 k-points that symmetry leaves distinct, and misses further points near the edges by about 1 meV.", "Each mass is that of one parabolic band with as many holes and the same conductivity or Seebeck coefficient. Those are of the holes alone, and count the undoped crystal's own among them.", "While one sign of carrier conducts, the coefficient depends on how the relaxation time changes with energy, and not on its length. The second set of values has scattering in proportion to the density of states, which in doped crystals missed measurements by more, nearly always falling short, and sometimes had the wrong sign.", "Doping only moves the Fermi level in the static crystal's bands, which is crude at 10²¹ per cm³. Phonon drag and polarons are left out, and whether the crystal can be so doped or so heated isn't calculated.", "The remaining notes are on the crystal's structure and ground state.", "In our tests on compounds of Rh, Ir, Pd, Pt or Au with oxygen or a halogen, the gap in r²SCAN was typically 30 to 50% narrower than HSE06's, which may itself be too wide."], "caution": "Some of these results are doubtful; see the notes after them.", "structure": {"cell": {"a": 9.096, "b": 6.588, "c": 7.59, "beta": 114.59}, "sites": [["Ca", "4e", 0, 0.459, 0.25], ["Rh", "4a", 0, 0, 0], ["F", "4e", 0, 0.0925, 0.25], ["F", "8f", 0.0124, 0.2981, 0.9713], ["F", "8f", 0.2356, 0.0254, 0.6226]], "relaxed_in": "r²SCAN", "starting_structure": "a calculated one from the Alexandria database"}, "values": {"net_doping_per_cm3": [1e+18, 1e+19, 1e+20, 1e+21], "seebeck_coefficient_microvolt_per_K": {"300 K": [773, 575, 376, 176], "600 K": [810, 612, 414, 213], "900 K": [-391, 565, 442, 244]}, "seebeck_coefficient_with_scattering_by_density_of_states_microvolt_per_K": {"300 K": [736, 538, 342, 160], "600 K": [796, 599, 400, 201], "900 K": [-749, 374, 436, 241]}, "seebeck_coefficient_by_axis_microvolt_per_K": {"best conducting": {"300 K": [777, 579, 380, 178], "600 K": [804, 606, 407, 205], "900 K": [-435, 548, 434, 234]}, "second": {"300 K": [737, 539, 342, 158], "600 K": [859, 661, 463, 273], "900 K": [-34, 686, 496, 298]}, "third": {"300 K": [744, 546, 350, 168], "600 K": [859, 662, 464, 272], "900 K": [574, 653, 490, 292]}}, "conductivity_over_relaxation_time_1e18_per_ohm_m_s": {"300 K": [0.0036, 0.036, 0.35, 3.3], "600 K": [0.0023, 0.023, 0.23, 2.1], "900 K": [0.0077, 0.017, 0.16, 1.5]}, "conductivity_over_relaxation_time_by_axis_1e18_per_ohm_m_s": {"best conducting": {"300 K": [0.0096, 0.096, 0.95, 9.0], "600 K": [0.0061, 0.061, 0.6, 5.6], "900 K": [0.022, 0.043, 0.41, 3.8]}, "second": {"300 K": [0.00065, 0.0065, 0.063, 0.49], "600 K": [0.00045, 0.0045, 0.044, 0.42], "900 K": [0.00085, 0.0041, 0.04, 0.4]}, "third": {"300 K": [0.00044, 0.0044, 0.043, 0.34], "600 K": [0.00032, 0.0032, 0.032, 0.31], "900 K": [0.00068, 0.0029, 0.028, 0.28]}}, "undoped_seebeck_coefficient_microvolt_per_K": {"600 K": -855, "900 K": -650}, "undoped_seebeck_coefficient_with_scattering_by_density_of_states_microvolt_per_K": {"600 K": -1091, "900 K": -810}, "undoped_seebeck_coefficient_by_axis_microvolt_per_K": {"best conducting": {"600 K": -878, "900 K": -671}, "second": {"600 K": -735, "900 K": -428}, "third": {"600 K": 95, "900 K": 202}}, "undoped_conductivity_over_relaxation_time_1e18_per_ohm_m_s": {"600 K": 0.00013, "900 K": 0.012}, "undoped_conductivity_over_relaxation_time_by_axis_1e18_per_ohm_m_s": {"best conducting": {"600 K": 0.00036, "900 K": 0.033}, "second": {"600 K": 1.5e-05, "900 K": 0.0011}, "third": {"600 K": 6.8e-06, "900 K": 0.00052}}, "undoped_carriers_of_each_sign_per_cm3": {"600 K": 7600000000000000.0, "900 K": 7.3e+17}, "fermi_level_below_the_valence_band_top_eV": {"300 K": [-0.18, -0.12, -0.06, 0.01], "600 K": [-0.4, -0.29, -0.17, -0.04], "900 K": [-0.62, -0.47, -0.29, -0.11]}, "conductivity_mass_in_electron_masses": {"300 K": [7.9, 7.9, 8.0, 8.6], "600 K": [12, 12, 12, 13], "900 K": [18, 18, 18, 19]}, "seebeck_mass_in_electron_masses": {"300 K": [8.7, 8.7, 8.6, 7.8], "600 K": [5.8, 5.8, 5.8, 5.4], "900 K": [4.9, 4.9, 4.9, 4.6]}, "highest_power_factor_over_relaxation_time_1e10_W_per_m_K2_s": {"300 K": 10, "600 K": 9.5, "900 K": 8.8}, "doping_at_that_power_factor_per_cm3": {"300 K": 9e+20, "600 K": 1e+21, "900 K": 1e+21}, "seebeck_coefficient_at_that_power_factor_microvolt_per_K": {"300 K": 190, "600 K": 213, "900 K": 244}, "gap_of_these_bands_eV": 1.26}, "ground_state": {"method": "r²SCAN", "program": "dft", "energy_above_hull_meV_per_atom": 33, "magnetic_order": "none"}, "notes_on_the_results": {"notes": ["The undoped crystal's own electrons and holes change the coefficient by 10 μV/K or more up to 10¹⁹ per cm³ at 900 K, and the second set's often at heavier doping and lower temperature too. Those values, of which some even have their sign reversed, hang on the gap, and on giving electrons and holes the same relaxation time. r²SCAN usually makes a gap too narrow. HSE06 gives these bands a gap of 3.11 eV.", "The holes are so heavy that they may hop rather than move in bands, which the calculation assumes.", "The bands have a gap of 1.26 eV, against a gap of 1.28 eV without spin–orbit coupling.", "Within 0.3 eV of their top, the valence bands have maxima at the zone-boundary point k = (1, 0, 0) (one valley), at the zone-boundary point k = (1, 0, 0) (one valley, 0.13 eV lower) and at the zone-boundary point k = (1, 0, 0) (one valley, 0.24 eV lower). Here k is in the reciprocal axes of the conventional cell. Valleys with a barrier of under 15 meV between them count as one.", "The undoped values hang on the gap, and the coefficient above all on the assumption that electrons and holes have the same relaxation time. At 600 K they hold only for a perfect crystal, since a real one's defects can outnumber so few carriers. At 600 K the coefficient can be tens of μV/K off, since the sums count no state over 18 kT from the Fermi level. At 300 K the gap is too wide for the sums to give them.", "The values without an axis are for grains of all orientations side by side. In so low a symmetry the axes are the conductivity's principal ones, which are found anew at each doping and temperature. It can conduct under 5% as well along the second and along the third as it does at best, so the coefficient there is of little use, and a few carriers of the other sign can set it.", "The highest power factor is sought among the dopings of 10¹⁷ to 10²¹ per cm³ that give the coefficient the carriers' own sign, and leave the Fermi level within 0.5 eV of the gap. At 600 and 900 K it is still rising at one of those limits."]}, "run_times": {"this_property": ["r²SCAN+SOC single point with band energies, 3 runs (14 atoms, 48 k-points): from 11 s (bands at 57 k-points) to 52 s (bands at 50 k-points) on 16 vCPUs, summing to 1.7 min.", "BoltzTraP2, band interpolation and Boltzmann transport (14 atoms, 8 bands, 339 irreducible k-points): 5 s on 4 vCPUs (Intel Xeon).", "BoltzTraP2, band interpolation and search for valleys (14 atoms, 8 bands, 339 irreducible k-points): 3 s on 4 vCPUs (Intel Xeon).", "Together these used 28 vCPU-minutes."]}}